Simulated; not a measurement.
{"formula": "GdCrO4", "space_group": "I4_122", "property": "electronic permittivity and Born charges", "method": {"name": "HSE06 perturbation theory, with the ions held, on the structure from r²SCAN+U (U = 1 eV on Cr), in its magnetic order", "program": "dft", "known_error": "In our tests of HSE06 on 15 magnetic insulators, beside four in which it gave no value or didn't finish, the electronic permittivity was typically 6% from the measured one, and no crystal's mean error was much over 10%, except in two compounds of Eu, whose values were 20 and 51% too high."}, "notes": ["The indices and the reflectance, at normal incidence, hold well below the gap and above the vibrations, and the polarisability is by Clausius and Mossotti's relation. A single permittivity is a mean over directions, and the single index and the reflectance follow from the mean electronic permittivity. The principal indices are listed lowest first, and the birefringence is their spread.", "Tensors have x along a and y in the plane of a and b, and a Born tensor is that of the atom at its site's listed position, with a row for each direction of the field.", "The structure's stability wasn't tested in HSE06.", "The remaining notes are on the crystal's structure and ground state.", "In our tests on oxides, the gap in r²SCAN with a U missed measured ones by 0.5 eV on average, and was about as often too wide as too narrow.", "r²SCAN+U can choose the wrong magnetic order, or give one to a crystal that really has none.", "With a U, an order of the d orbitals can distort a crystal far more than it really does."], "caution": "Some of these results are doubtful; see the notes after them.", "values": {"electronic_permittivity": 4.13, "refractive_index": 2.03, "principal_refractive_indices": [1.957, 1.957, 2.172], "birefringence": 0.216, "reflectance_below_the_gap": 0.116, "electronic_polarisability_Å3_per_formula_unit": 9.94, "electronic_permittivity_tensor": [[3.83, 0, 0], [0, 3.83, 0], [0, 0, 4.72]], "born_charges_e": [{"site": "Gd", "mean": 4.55, "tensor": [[4.25, -0.19, 0], [-0.19, 4.25, 0], [0, 0, 5.16]]}, {"site": "Cr", "mean": 4.02, "tensor": [[3.39, 0.47, 0], [0.47, 3.39, 0], [0, 0, 5.27]]}, {"site": "O", "mean": -2.14, "tensor": [[-0.81, 0.19, 0.08], [0.1, -3.01, -1.2], [-0.01, -1.17, -2.61]]}]}, "structure": {"cell": {"a": 7.195, "c": 6.306}, "sites": [["Gd", "4a", 0, 0, 0], ["Cr", "4b", 0, 0, 0.5], ["O", "16g", 0.0051, 0.6812, 0.9217]], "relaxed_in": "r²SCAN+U (U = 1 eV on Cr)", "starting_structure": "a measured one from the Crystallography Open Database"}, "ground_state": {"method": "r²SCAN+U", "program": "dft", "energy_above_hull_meV_per_atom": 0, "magnetic_order": "ferromagnetic"}, "notes_on_the_results": {"notes": ["Where the gap without exact exchange is narrow or closed, as it is here, HSE06's electronic permittivity can be far off.", "The remaining notes are on the crystal's structure and ground state.", "The crystal's structure is within 0.1 Å of space group I4_1/amd.", "The crystal's relaxation began in space group I4_1/amd with 12 atoms in the primitive cell, and didn't keep that symmetry.", "Learned potentials relaxed some other structures of this formula and put them higher, and DFT didn't calculate them, so one may still be lower."]}, "run_times": {"this_property": ["HSE06 single point (12 atoms, 45 k-points, spin-polarised): 1.8 min on 16 vCPUs (AMD EPYC).", "HSE06 DFPT permittivity and Born charges with their ground state (12 atoms, 45 k-points, further k-points of its own for the field's response, spin-polarised): 2.7 min on 32 vCPUs (AMD EPYC).", "Together these used 1.9 vCPU-hours."]}}